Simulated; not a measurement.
{"formula": "VF4", "space_group": "Pnnm", "property": "band gap", "method": {"name": "HSE06, without phonons or spin–orbit coupling", "program": "dft", "known_error": "In our tests on 44 magnetic insulators of 3d metals, HSE06 missed the measured gap, mostly an edge of absorption, by 0.7 eV on average, and was usually too wide."}, "notes": ["Whether the gap is direct is judged in the zone of the magnetic cell, which is twice as large as the crystal's primitive cell and folds its bands.", "Excitations within a partly filled d shell can absorb light far below this gap.", "The remaining notes are on the crystal's structure and ground state.", "r²SCAN+U+rVV10 can choose the wrong magnetic order, or give one to a crystal that really has none.", "A U can give moments to a compound with one d electron that really has none, as it does the metal SrVO₃, and VO₂, whose ions really pair.", "With a U, an order of the d orbitals can distort a crystal far more than it really does."], "values": {"band_gap_eV": 3.4, "gap_type": "direct", "least_direct_gap_eV": 3.4, "sizes_of_the_largest_moments_within_atomic_spheres_μB": {"V": 0.73}}, "structure": {"cell": {"a": 7.702, "b": 8.989, "c": 3.832}, "sites": [["V", "4g", 0.2025, 0.0291, 0], ["F", "4g", 0.0267, 0.8731, 0], ["F", "4g", 0.2903, 0.2037, 0], ["F", "4g", 0.3056, 0.5285, 0], ["F", "4g", 0.36, 0.8936, 0]], "relaxed_in": "r²SCAN+U+rVV10 (U = 1 eV on V)", "starting_structure": "a calculated one from the Materials Project"}, "ground_state": {"method": "r²SCAN+U+rVV10", "program": "dft", "energy_above_hull_meV_per_atom": 26, "band_gap_eV": 1.57, "magnetic_order": "antiferromagnetic"}, "notes_on_the_results": {"notes": ["The remaining notes are on the crystal's structure and ground state.", "The crystal's relaxation began in space group Pnma with 40 atoms in the primitive cell, and ended within 0.03 Å of the higher symmetry of space group Pnnm.", "The crystal lies 26 meV per atom above another structure of this formula, a measured one (COD 1539645) in space group P2_1/c."]}, "run_times": {"this_property": ["HSE06 single point with band energies (40 atoms, 16 k-points, bands at 4 k-points, spin-polarised): 3.2 min on 32 vCPUs (Intel Xeon)."]}}